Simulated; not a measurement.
{"formula": "MnRu3Ga2", "space_group": "Cmmm", "property": "plasma frequency and Fermi velocity", "method": {"name": "r²SCAN", "program": "The DFT code and BoltzTraP2 26.3.1", "known_error": "In our tests on 28 metals, its plasma frequencies missed the measured ones by 13% in the median and were mostly too high, most of all in the magnets Fe and FeSn, at 1.7 and 2.6 times the measured."}, "notes": ["BoltzTraP2 interpolated the bands from 412 irreducible k-points. The sums over the Fermi surface are at 300 K, without spin–orbit coupling. The plasma frequency is Drude's, unscreened. All electrons are taken to have one mean free path λ, which isn't calculated. Correlations that make electrons heavier are left out.", "These are the figures of the magnetic order that is given, and can change much with that order.", "The remaining notes are on the crystal's structure and ground state.", "r²SCAN can give a metal moments that are too large, or that the real one lacks, and can choose the wrong order."], "caution": "The crystal's structure or ground state is in some doubt; see the notes after the results.", "structure": {"cell": {"a": 4.224, "b": 12.635, "c": 3.017}, "sites": [["Mn", "2a", 0, 0, 0], ["Ru", "2c", 0.5, 0, 0.5], ["Ru", "4j", 0, 0.1671, 0.5], ["Ga", "4i", 0, 0.3376, 0]], "relaxed_in": "r²SCAN", "starting_structure": "a calculated one from the Alexandria database"}, "values": {"plasma_frequency_eV": 4.31, "rms_fermi_velocity_1e5_m_per_s": 4.7, "resistivity_times_mean_free_path_1e-16_ohm_m2": 13.9, "lowest_plasma_frequency_eV": 3.17, "highest_plasma_frequency_eV": 5.36, "resistivity_times_mean_free_path_along_best_axis_1e-16_ohm_m2": 8.89, "resistivity_times_mean_free_path_along_worst_axis_1e-16_ohm_m2": 25.3, "spin_polarisation_of_current_percent": -24}, "ground_state": {"method": "r²SCAN", "program": "dft", "energy_above_hull_meV_per_atom": 20, "magnetic_order": "ferromagnetic", "kind_of_order_is_decided_in_this_method": false}, "notes_on_the_results": {"notes": ["The plasma frequency is 5.36 eV along c, 4.11 along a and 3.17 along b, with a root mean square of 4.31.", "The resistivity times λ is 8.89 × 10⁻¹⁶ Ω m² along c, 15.6 along a and 25.3 along b, with a harmonic mean of 13.9.", "The mean plasma frequency is 2.65 eV for the majority spin and 3.40 eV for the minority spin, which add in squares. In these sums the two spins have 0.28 and 0.15 states per eV and atom, with root-mean-square velocities of 3.57 and 6.33 × 10⁵ m/s. With one relaxation time, the current's spin polarisation is 24%, in favour of the minority spin.", "The remaining notes are on the crystal's structure and ground state.", "The magnetic order is undecided, since the lowest states are too close to rank with confidence."]}, "run_times": {"this_property": ["r²SCAN single point with band energies, 3 runs (6 atoms, 1,080 k-points, spin-polarised): from 12 s (bands at 161 k-points) to 21 s (bands at 320 k-points) on 16 vCPUs (AMD EPYC), summing to 49 s.", "BoltzTraP2, band interpolation and Boltzmann transport, 2 runs (6 atoms, 12 bands): 9 s (161 irreducible k-points) and 9 s (412 irreducible k-points) on 4 vCPUs (AMD EPYC).", "Together these used 14 vCPU-minutes."]}}